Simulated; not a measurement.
{"title": "On bare rutile SnO₂(110), one Sn atom takes 1 OiPr", "sort": "removal by an acid", "process": "A model of a step in thermal atomic layer etching. Materials and reagents are varied systematically, so this pair needn't be a known or workable etch.", "surface": "bare rutile SnO₂(110). The reacting atom is one of the top Sn atoms, chosen for its low coordination. It starts with 5 O as neighbours.", "notation": "Each energy is that of its equation's right side less the left, so it's negative where energy is released. What isn't in square brackets is a gas. OiPr is isopropoxide.", "series": [{"series": "On oxides, a metal atom takes 1 OiPr", "what_changes": "the surface", "here": "bare rutile SnO₂(110)"}, {"series": "On the (110) face of a rutile dioxide, a metal atom takes 1 OiPr", "what_changes": "the compound", "here": "SnO₂"}, {"series": "On bare rutile SnO₂(110), one Sn atom takes 1 of an anionic ligand", "what_changes": "the ligand", "here": "OiPr"}, {"series": "On bare rutile SnO₂(110), one Sn atom takes one OiPr after another", "what_changes": "their number", "here": 1}], "method": {"slab": "The slab was cut from the bulk crystal, with 4 trilayers, of which the lowest 2 are held. Its back is bare and relaxed. For this record DFT relaxed all but the 72 held atoms of the slab's 144 (Sn₄₈O₉₆), in a periodic cell of 11.71 by 11.71 Å at 70° (1.29 nm²) that is 32.5 Å high.", "dft": "Plane-wave PAW DFT in our DFT code, with a cutoff of 570 eV (around which the plane waves fade out), the Γ point alone, Gaussian smearing of 0.02 eV and a dipole correction. Each gas is one molecule in a box, at the same cutoff. Structures were converged on r²SCAN+rVV10's own forces, to 0.03 eV/Å unless a doubt says otherwise, by our optimiser, in which a learned potential only chooses the next point. Each energy is then a single point with a search for lower electronic states, magnetic ones included. The values in HSE06-D3(BJ), rev-vdW-DF2, RPBE and ωB97M-V are such single points on r²SCAN+rVV10's structures, and not those methods' own minima or saddles. RPBE has no dispersion term, so can put a state that dispersion binds, as it does a large adsorbed molecule, far too high.", "search": "Each changed surface was searched with the potential PET-MAD-S 1.6, learned from r²SCAN without spin, with D3(BJ) added, in 432 relaxations from random starts, short hot dynamics, ligands placed anew, hops of anions and hops of protons. Only forms in which every ligand is whole and bonded to the reacting atom, and no other metal atom has moved by over 1.6 Å, were counted. Those counts include a deeper search, from new starts and with more moves of anions, for the surface with 1 OiPr on its Sn atom and 1 H on its O atoms. Molecules' shapes and spins were searched with the learned potential OrbMol-v2. DFT relaxed the lowest one or few of each, and its own lowest is given. A lower form may exist."}, "known_errors": ["This sort missed our check against whether acetylacetone etches oxide powders continuously, a little or not at all, which tests only an order. Over 9 cases, the energy of an atom's whole removal from one flat face in r²SCAN+rVV10 put 7 of 20 like pairs (35%) in the measured order, where the mark was 75% and chance gives 50%. So these energies alone don't tell which oxides an acid etches. No other acid was tested. Split afterwards, 4 of 6 pairs of one valence were right, but only 3 of the other 14. The likely reason is that these energies lack the entropy of the gas that is used up, and so favour a metal that takes more ligands.", "A search with twice the effort and another seed led DFT to a form of one of the changed surfaces over 0.1 eV lower in 11 of 46 repeated cases (by up to 1.33 eV). Those repeats were made without any deeper search. On halides, slabs with 1.5 to 2.1 times the atoms changed 12 cases' energies by 0.076 eV on average (2.1% of their mean size), and by at most 0.22. VASP, on the same structures and where it found the same total moments, changed 26 cases' energies by 0.035 eV on average (1.3% of their mean size), and by at most 0.18. A finer k-mesh changed 24 cases' energies by 0.007 eV on average (0.2% of their mean size), and by at most 0.08.", "With two or more ligands on the atom, one search alone can miss a far lower form. ", "Molecules and crystals passed our check of the changes between like cases, against measured or tabulated enthalpies, which include the vibrations that these energies lack. r²SCAN+rVV10's mean errors, with their shares of the enthalpies' mean size, were 0.17 eV (5%) for 19 sublimations of halides, 0.10 eV (9%) for 13 gaseous dimers and adducts, 0.31 eV (33%) for 9 gas reactions that each exchange two to four F for Cl (half of it from InF₃ alone) and 0.33 eV (35%) for 4 reactions that form gaseous acetylacetonates. In the first two groups its values mostly lie above the enthalpies. On r²SCAN+rVV10's structures the four shares were 4, 8, 50 and 52% in HSE06-D3(BJ); 11, 10, 39 and 46% in rev-vdW-DF2; 43, 42, 41 and 53% in RPBE; 4, 5, 35 and 24% in ωB97M-V.", "Energies are electronic ones, extrapolated to no smearing, with no zero-point, thermal or entropy terms and no spin–orbit coupling. They hold for this slab and coverage, and the slab's size wasn't varied for this case.", "These are differences between minima. No barrier was calculated, nor any decomposition of the ligands, and each gas is the one written molecule, though some would condense or form larger ones."], "doubts": ["Binding on this face changes with the number of layers. On the bare slab, split water is bound about 0.1 eV (6%) more weakly than with five or six."], "values": [{"quantity": "energy to take up the last ligand from its acid", "definition": "[the starting surface] + iPrOH → [the surface with 1 OiPr on its Sn atom and 1 H on its O atoms]", "eV": {"r²SCAN+rVV10": -2.22, "HSE06-D3(BJ)": -2.18, "rev-vdW-DF2": -1.87, "RPBE": -0.72, "ωB97M-V": -2.27}, "agreement": "The 4 methods with dispersion agree on the sign, and span 0.40 eV, or 18% of r²SCAN+rVV10's value. RPBE, without dispersion, has the same sign as r²SCAN+rVV10."}], "notes": ["In the search for the surface with 1 OiPr on its Sn atom and 1 H on its O atoms, the learned potential met a form 1.79 eV below its own lowest, in which a ligand broke up or bonded to another atom than a metal's, and which DFT didn't calculate. That form was passed over, so the state may be metastable."], "states": {"about": "All of these are r²SCAN+rVV10's, unless a key names another method. An atom's number is its place in the cell, and a bonded neighbour is any atom within about 1.3 times the sum of the covalent radii. A slab's gap and edges are those of the whole thin slab at its k-points, surface states and underside included, so they aren't the material's own. The dipole is the whole cell's, and is positive where its positive end is on top. Numbers differ from state to state. Positions are those of the reacting atom, its ligands and their bonded neighbours, or of the atoms around a vacancy, with the vacuum along +z.", "each": [{"state": "the starting surface", "formula": "Sn₄₈O₉₆", "bonded_neighbours_Å": {"Sn116": "O104 1.98, O127 2.05, O128 2.05, O134 2.05, O133 2.05"}, "bonds_that_tie_it_to_the_surface_Å": {"Sn116": [1.98, 2.05, 2.05, 2.05, 2.05]}, "bader_charges_e": {"Sn116": 2.53}, "gap_eV": {"r²SCAN+rVV10": 1.44, "HSE06-D3(BJ)": 2.43}, "band_edges_from_the_vacuum_eV": {"r²SCAN+rVV10": {"highest_filled": -7.84, "lowest_empty": -6.4}, "HSE06-D3(BJ)": {"highest_filled": -8.65, "lowest_empty": -6.22}}, "dipole_e_Å": -0.02, "positions_Å": "O104 12.41 4.58 15.33; Sn116 12.40 4.58 17.31; O127 10.38 4.69 17.60; O128 13.00 6.52 17.60; O133 11.81 2.64 17.60; O134 14.43 4.48 17.60"}, {"state": "the surface with 1 OiPr on its Sn atom and 1 H on its O atoms", "formula": "Sn₄₈C₃H₈O₉₇", "other_starts_relaxed_by_dft_lie_higher_by_eV": [0.04, 0.04], "bonded_neighbours_Å": {"Sn116": "O145 2.03, O128 2.07, O127 2.08, O133 2.09, O134 2.10, O104 2.10", "H156": "O140 1.02"}, "bonds_that_tie_it_to_the_surface_Å": {"Sn116": [2.07, 2.08, 2.09, 2.1, 2.1]}, "ligands'_bonds_to_metal_atoms_Å": ["OiPr: O145–Sn116 2.03"], "rise_from_its_starting_place_Å": 0.21, "bader_charges_e": {"Sn116": 2.59, "O145": -1.2, "sum over the ligands": -0.59}, "gap_eV": {"r²SCAN+rVV10": 1.36, "HSE06-D3(BJ)": 2.33}, "band_edges_from_the_vacuum_eV": {"r²SCAN+rVV10": {"highest_filled": -7.15, "lowest_empty": -5.79}, "HSE06-D3(BJ)": {"highest_filled": -7.96, "lowest_empty": -5.63}}, "dipole_e_Å": 0.39, "positions_Å": "O104 12.39 4.59 15.42; Sn116 12.44 4.55 17.52; O127 10.36 4.65 17.61; O128 13.03 6.53 17.55; O133 11.80 2.56 17.40; O134 14.52 4.46 17.32; O140 14.24 1.96 18.87; O145 12.79 4.05 19.45; C146 13.22 4.83 20.58; C147 14.43 5.73 20.31; C148 12.05 5.60 21.17; H149 13.55 4.07 21.30; H150 14.12 6.63 19.76; H151 14.83 6.10 21.26; H152 15.24 5.18 19.83; H153 11.24 4.91 21.42; H154 12.36 6.12 22.08; H155 11.67 6.34 20.46; H156 13.70 2.72 19.27"}, {"state": "iPrOH", "formula": "C₃H₈O", "bonded_neighbours_Å": {"H1": "O2 0.96"}, "bader_charges_e": {"H1": 0.55, "O2": -1.11}}]}, "run_times": ["r²SCAN+rVV10 relaxation in our DFT code, with the learned potential PET-MAD choosing the steps, 4 runs (144 to 156 atoms): 77 to 396 s each on 16 vCPUs (AMD EPYC, Intel Xeon).", "r²SCAN+rVV10 single point in our DFT code, with a search for lower electronic states, 4 runs (144 to 156 atoms): 75 to 192 s each on 16 vCPUs (AMD EPYC, AMD EPYC 9755, Intel Xeon 6975P-C).", "search for low forms with the learned potential PET-MAD and D3(BJ), 4 runs (147 to 156 atoms): 1,880 to 3,445 s each on 16 vCPUs (AMD EPYC, Intel Xeon).", "search for low forms with the learned potential PET-MAD and D3(BJ) (144 atoms): 1,638 s on 32 vCPUs (Intel Xeon).", "rev-vdW-DF2 single point in our DFT code, with a search for lower electronic states, 2 runs (144 to 156 atoms): 55 to 127 s each on 16 vCPUs (AMD EPYC, Intel Xeon 6975P-C).", "RPBE single point in our DFT code, with a search for lower electronic states, 2 runs (144 to 156 atoms): 53 to 83 s each on 16 vCPUs (AMD EPYC, Intel Xeon 6975P-C).", "HSE06-D3(BJ) single point in our DFT code, with a search for lower electronic states (144 atoms): 14 s on one H200.", "ωB97M-V single point in our DFT code, with a search for lower electronic states (144 atoms): 31 s on one H200.", "HSE06-D3(BJ) single point in our DFT code, with a search for lower electronic states (156 atoms): 25 s on one H100.", "ωB97M-V single point in our DFT code, with a search for lower electronic states (156 atoms): 53 s on one H100.", "search for a molecule's low forms with the learned potential OrbMol-v2 (12 atoms): 19 s on 8 vCPUs (AMD EPYC).", "r²SCAN+rVV10 relaxation of a molecule in our DFT code, with the learned potential OrbMol-v2 choosing the steps (12 atoms): 18 s on 16 vCPUs (AMD EPYC).", "r²SCAN+rVV10 single point of a molecule in our DFT code, with a search for lower electronic states (12 atoms): 40 s on 8 vCPUs (AMD EPYC).", "rev-vdW-DF2 single point of a molecule in our DFT code, with a search for lower electronic states (12 atoms): 24 s on 8 vCPUs (AMD EPYC).", "RPBE single point of a molecule in our DFT code, with a search for lower electronic states (12 atoms): 14 s on 8 vCPUs (AMD EPYC).", "HSE06-D3(BJ) single point of a molecule in our DFT code, with a search for lower electronic states (12 atoms): 32 s on 8 vCPUs (AMD EPYC).", "a run of our DFT code that needed more memory (12 atoms): 41 s on 8 vCPUs (AMD EPYC).", "ωB97M-V single point of a molecule in our DFT code, with a search for lower electronic states (12 atoms): 16 s on one H200."]}